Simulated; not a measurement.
{"formula": "VPt6Zn", "space_group": "P4/mmm", "property": "magnetic ordering temperature, exchange couplings and magnons", "method": {"name": "r²SCAN linear response, with a classical Monte Carlo", "program": "The DFT code and UppASD 6.0.2"}, "notes": ["The spins are turned slightly, with all the electrons free to relax, and the energy is mapped on E = −Σ J e·e over pairs of unit vectors, so a positive J favours parallel spins.", "The model leaves out anisotropy, which can hold a collinear order against a small gain.", "The Curie–Weiss temperature is much rougher than an ordering temperature, and can have the wrong sign where couplings compete.", "A coupling's neighbours are the number of such pairs that an atom of its first site has, on average.", "The values leave out spin–orbit coupling.", "The remaining notes are on the crystal's structure and ground state.", "r²SCAN can give a metal moments that are too large, or that the real one lacks, and can choose the wrong order."], "caution": "Some of these results are doubtful; see the notes after them.", "structure": {"cell": {"a": 3.895, "c": 7.763}, "sites": [["V", "1a", 0, 0, 0], ["Pt", "1c", 0.5, 0.5, 0], ["Pt", "1d", 0.5, 0.5, 0.5], ["Pt", "4i", 0, 0.5, 0.2458], ["Zn", "1b", 0, 0, 0.5]], "relaxed_in": "r²SCAN", "starting_structure": "a calculated one from the Alexandria database"}, "values": {"neel_temperature_K": null, "mean_field_temperature_K": null, "curie_weiss_temperature_K": 244, "model_keeps_the_order": false, "magnon_bandwidth_meV": null, "mean_spins_with_what_they_induce_μB": {"V": 0.87}, "chief_couplings": [{"pair": "V–V", "distance_Å": 3.9, "neighbours": 4, "spins": "parallel", "J_meV": 10.2}, {"pair": "V–V", "distance_Å": 5.51, "neighbours": 4, "spins": "parallel", "J_meV": 13.5}, {"pair": "V–V", "distance_Å": 7.79, "neighbours": 4, "spins": "parallel", "J_meV": -1.8}, {"pair": "V–V", "distance_Å": 8.71, "neighbours": 8, "spins": "parallel", "J_meV": -1.5}, {"pair": "V–V", "distance_Å": 9.52, "neighbours": 8, "spins": "opposed", "J_meV": -0.5}, {"pair": "V–V", "distance_Å": 11.02, "neighbours": 4, "spins": "parallel", "J_meV": -3.0}]}, "ground_state": {"method": "r²SCAN", "program": "dft", "energy_above_hull_meV_per_atom": 0, "magnetic_order": "antiferromagnetic", "kind_of_order_is_decided_in_this_method": false}, "notes_on_the_results": {"notes": ["In this calculation it is a metal.", "All of one atom's couplings add up to: V +66.5 meV. In such a sum each counts as positive where it favours this order. The model fades them out between 12 and 24 Å, and each sum is of the faded ones, though the chief couplings are given whole. In the model, parallel spins lie 1.7 meV per spin above this order, with the structure held.", "Cooled in UppASD, the model ends in a spiral or canted state, 0.41 meV per spin below this order. That gain is 1.2% of the cooled state's energy. In that state the V–V pairs at 5.51 Å that are parallel in this order have a mean cosine of +0.84, and the V–V pairs at 11.02 Å that are parallel in this order have a mean cosine of +0.42.", "In a classical Monte Carlo (UppASD) the cooled state orders at 59 K, against 260 K in mean field. Since that state isn't the collinear order that was calculated, neither of its temperatures is given as a value. Couplings from small turns may not hold so far from the calculated order, so they suggest only that turning some spins would lower it. Moments this small change their size as they turn, which the model leaves out, so the temperatures may be wrong by a factor of two or more.", "The response is on a k-mesh of 400 points, with a smearing of 0.1 eV.", "A metal's distant couplings converge slowly. In our test on 142 metals of up to 16 atoms, by the force theorem, a k-mesh 1.5 times as fine, with the couplings faded out by 36 Å, changed the mean-field temperature by a median 1%. It changed those stiffnesses and magnon speeds that we would give as values by a median 3%, and one in ten by over 14%, and it reversed the order's stability against small turns in 9 of the metals.", "The remaining notes are on the crystal's structure and ground state.", "The magnetic order is undecided, since the lowest states are too close to rank with confidence."]}, "run_times": {"this_property": ["r²SCAN single point (16 atoms, 64 k-points, spin-polarised, light settings): 18 s on 4 vCPUs (AMD EPYC).", "r²SCAN single point with exchange couplings (16 atoms, 400 k-points, spin-polarised): 5.1 min on 16 vCPUs (Intel Xeon).", "UppASD, classical Heisenberg Monte Carlo temperature scan with the model's ground state (2 spins and 478 couplings per cell, supercells of some thousands of spins): 13 min on 2 vCPUs (AMD EPYC).", "UppASD, classical Heisenberg Monte Carlo temperature scan with the model's ground state, repeated with runs 16 times as long (2 spins and 478 couplings per cell, supercells of some thousands of spins): 15 min on 16 vCPUs (AMD EPYC).", "Together these used 5.8 vCPU-hours."]}}